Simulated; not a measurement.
{"material": "amorphous SiO₂/largely crystalline HfO₂ with an oxide layer of 50% Nb and 50% Tl", "family": "dipole layers between amorphous silica and largely crystalline hafnia", "design": {"dopant": "Nb", "codopant": "Tl", "share": 50}, "added_cations_1e14_per_cm2": {"Nb": 3.63, "Tl": 3.63}, "method": "Learned potentials made this structure. NEP89 quenched the two films, and PET-MAD relaxed them, and then, with every mass set to 25 u, melted the middle of the stack at 5000 K, held it at 3200 K for 4.5 ps, cooled it to 1400 K in 9 ps and then to 100 K, and relaxed it. r²SCAN at 500 eV (PAW, Γ point, dipole correction) then relaxed it for up to 12 steps, towards 0.12 eV/Å. Atoms tagged 0 stayed where the potentials put them, and those tagged 2 moved as one body. The undoped stacks' and crystalline oxides' values were calculated beforehand in the DFT code, with the same PAW files. A threshold shift is the vacuum step of a blank, which is the same stack with a layer of HfO₂, less this stack's.", "check_against_measurements": "This method missed its check: for six elements, differences between mean shifts were 0.32 V off, where 0.25 was allowed and predicting no change gives 0.44. That supports a large change's direction, and not its size. The other quantities are unchecked. No measured shift was compared for Nb. No measured shift was compared for Tl.", "limits": "There is no silicon channel, gate metal or fixed charge, and the layer was put at the interface by hand. The potentials have no explicit long-range electrostatics. PET-MAD's energies favour large dipoles more than r²SCAN's do, so it probably exaggerates differences between layers. The slab's free faces can set its gap. The melt's height is fixed by an assumed volume for each oxide, which the added thickness mostly repeats.", "note": "This is one small glass. Its step scatters from glass to glass by 0.6 to 1.2 V, depending on the layer, so only the mean of many is a prediction. A state's shares are as the DFT code divides it among the atoms, and another division would give other shares.", "zero_of_the_shifts": "The blank only adds HfO₂ to HfO₂, which should shift nothing, yet its vacuum step lies 0.26 ± 0.05 V from that of the stack with no layer, for an unknown cause. So the zero of these shifts is unsure by about that much, and those from the blank were mostly more negative than the measured ones.", "threshold_shift_of_all_cells_V": {"mean": -0.577, "standard_error": 0.077, "cells": 125, "mean_from_the_stack_with_no_layer": -0.313}, "r2SCAN": {"vacuum_step_hafnia_less_silica_eV": -1.226, "slab_gap_eV": 3.002, "highest_filled_state_shares": {"O": 0.61, "Si": 0.03, "Hf": 0.0, "Nb": 0.01, "Tl": 0.34}, "lowest_empty_state_shares": {"O": 0.3, "Si": 0.01, "Hf": 0.02, "Nb": 0.66, "Tl": 0.01}, "threshold_shift_V": -0.635, "largest_force_left_eV_per_angstrom": 0.128, "dopants": {"Nb": {"effective_coordination_number": 4.58, "oxygen_bond_angstrom": 1.911, "share_of_its_oxygens_on_Si": 0.12, "share_of_its_oxygens_on_Hf": 0.56}, "Tl": {"effective_coordination_number": 3.98, "oxygen_bond_angstrom": 2.755, "share_of_its_oxygens_on_Si": 0.44, "share_of_its_oxygens_on_Hf": 0.38}}, "Si_O_Si_bridges": 46, "oxygens_on_one_Si": 4, "O_O_bonds": 0}, "structure_from_the_learned_potentials": {"cell_angstrom": [10.5, 10.5, 29.0], "elements": "O O O O Si O Si O O O O O Si O O Si Si Si O Si Si O O O Si O Si O O Si O O O Si O O O O O Si Si O O Si O O O O O Si Si O O O O O O Si Si O Si O O O Si Si O O Si O O Si O Hf Hf O O O O O O O O O O O O Hf O O Hf Hf O O O Hf Hf O O Hf O Hf Hf O Hf Hf Hf Hf O O Hf O Hf O O O O O O O O O O Hf O O O O Hf Hf Hf Hf O O O O Hf O Hf O O Hf O O O O Nb O Nb Tl O Nb O O Nb Tl O O Tl Tl O O O O", "tags": "01001111001000010100011011110001001000001110110010001011111100011010110121211222221112211222122211121112112111222212111121112122211212222221211111111111111111111111", "positions_angstrom": [[7.958, 3.794, 7.394], [6.24, 8.568, 9.757], [5.118, 6.359, 5.094], [9.864, 5.05, 5.843], [2.858, 9.81, 9.23], [0.733, 2.86, 9.503], [3.445, 4.332, 10.809], [6.433, 10.185, 11.806], [9.252, 0.925, 7.545], [0.346, 1.408, 5.412], [4.819, 3.559, 11.333], [6.62, 9.999, 7.408], [1.799, 3.466, 8.356], [5.679, 4.941, 7.182], [5.818, 0.955, 5.235], [1.305, 8.214, 11.245], [1.825, 1.175, 6.09], [6.136, 8.637, 11.38], [1.164, 7.209, 6.3], [4.845, 2.131, 5.785], [5.746, 4.946, 5.55], [6.511, 3.623, 9.439], [7.075, 2.302, 11.652], [1.703, 10.051, 6.095], [0.978, 1.349, 10.045], [4.656, 8.238, 11.872], [8.11, 6.33, 11.652], [7.145, 4.968, 11.631], [5.318, 7.782, 7.423], [0.31, 5.913, 6.874], [3.46, 8.271, 5.749], [2.338, 4.063, 11.911], [8.858, 8.914, 8.574], [5.643, 9.071, 8.357], [2.505, 9.104, 10.624], [2.117, 8.838, 8.174], [7.311, 4.863, 5.085], [4.976, 3.59, 5.033], [1.847, 2.175, 7.378], [2.095, 8.552, 6.575], [9.488, 7.489, 9.185], [0.347, 9.127, 12.172], [7.819, 0.611, 9.751], [9.296, 1.217, 5.916], [9.411, 6.143, 12.529], [3.102, 3.884, 9.242], [4.357, 10.012, 8.674], [9.771, 6.56, 7.9], [8.422, 6.683, 10.074], [6.4, 3.652, 7.866], [5.002, 7.804, 5.823], [8.697, 2.614, 5.339], [0.365, 7.624, 10.068], [8.28, 0.032, 5.366], [10.39, 0.214, 9.656], [8.886, 0.468, 12.164], [3.926, 5.913, 10.8], [9.009, 0.007, 8.83], [7.531, 0.783, 11.339], [2.178, 7.214, 12.215], [6.719, 10.214, 5.77], [3.318, 1.574, 5.512], [5.481, 2.404, 7.295], [0.922, 1.234, 11.666], [10.444, 0.164, 12.422], [8.514, 4.124, 5.897], [2.39, 0.836, 9.466], [6.064, 8.851, 5.146], [6.408, 3.661, 11.034], [7.161, 7.612, 12.096], [1.253, 4.799, 7.607], [3.809, 6.875, 12.108], [6.183, 2.465, 22.143], [8.682, 9.468, 19.809], [7.648, 2.462, 23.536], [9.932, 5.835, 18.264], [10.033, 4.295, 20.338], [0.93, 5.965, 22.146], [0.93, 9.469, 22.143], [0.932, 2.468, 22.153], [8.906, 9.478, 21.945], [3.694, 7.719, 23.902], [7.537, 7.675, 20.08], [2.931, 0.277, 15.527], [1.952, 5.903, 18.235], [6.5, 4.21, 23.965], [3.657, 9.479, 21.946], [0.633, 0.93, 18.619], [4.867, 5.969, 18.54], [3.692, 4.217, 23.912], [5.07, 7.713, 22.436], [7.652, 5.962, 23.534], [0.235, 0.822, 16.648], [1.255, 7.718, 23.955], [8.908, 2.466, 21.954], [5.064, 0.715, 22.435], [5.947, 4.184, 18.564], [7.339, 9.429, 18.232], [4.441, 6.182, 13.452], [10.314, 0.718, 22.438], [4.791, 0.791, 20.239], [6.039, 7.73, 18.689], [3.325, 9.392, 19.874], [6.505, 7.713, 23.961], [3.347, 5.978, 19.842], [6.02, 0.767, 18.489], [7.652, 9.466, 23.532], [3.407, 2.441, 19.799], [9.944, 2.612, 18.444], [5.407, 0.203, 16.526], [2.402, 5.965, 23.532], [6.179, 9.464, 22.146], [2.401, 2.466, 23.54], [8.94, 4.217, 23.909], [2.26, 4.219, 20.152], [1.248, 0.715, 23.964], [2.246, 0.599, 19.847], [4.787, 4.128, 20.267], [10.262, 9.512, 18.506], [7.185, 2.488, 18.204], [8.939, 0.714, 23.91], [9.398, 4.821, 15.722], [4.717, 2.524, 18.271], [8.662, 5.965, 19.863], [6.497, 0.715, 23.961], [10.049, 7.589, 16.481], [3.69, 0.718, 23.908], [1.252, 4.219, 23.967], [10.317, 7.718, 22.433], [8.521, 2.486, 19.837], [0.766, 7.664, 18.388], [10.316, 4.214, 22.441], [10.063, 7.616, 20.178], [8.907, 5.968, 21.949], [8.944, 7.719, 23.902], [3.66, 5.963, 21.949], [2.401, 9.47, 23.53], [3.657, 2.47, 21.954], [5.064, 4.211, 22.44], [2.187, 7.732, 19.981], [6.181, 5.961, 22.15], [0.821, 4.216, 18.733], [4.747, 7.733, 20.335], [7.44, 4.288, 19.978], [3.92, 8.21, 15.056], [2.427, 9.006, 17.729], [4.018, 9.419, 16.486], [1.952, 2.55, 18.273], [5.379, 6.693, 15.165], [3.98, 3.338, 13.952], [7.383, 6.011, 17.992], [1.338, 1.216, 15.251], [0.187, 0.427, 13.979], [5.15, 5.168, 16.021], [8.719, 6.245, 16.449], [8.379, 9.835, 15.773], [7.315, 6.79, 15.163], [9.981, 0.796, 20.307], [10.328, 3.839, 12.301], [1.033, 6.062, 14.403], [7.506, 0.701, 19.986], [5.512, 7.897, 16.729], [4.766, 9.446, 18.501], [1.569, 2.957, 14.963]]}, "structure_after_r2SCAN": {"cell_angstrom": [10.5, 10.5, 29.0], "elements": "O O O O Si O Si O O O O O Si O O Si Si Si O Si Si O O O Si O Si O O Si O O O Si O O O O O Si Si O O Si O O O O O Si Si O O O O O O Si Si O Si O O O Si Si O O Si O O Si O Hf Hf O O O O O O O O O O O O Hf O O Hf Hf O O O Hf Hf O O Hf O Hf Hf O Hf Hf Hf Hf O O Hf O Hf O O O O O O O O O O Hf O O O O Hf Hf Hf Hf O O O O Hf O Hf O O Hf O O O O Nb O Nb Tl O Nb O O Nb Tl O O Tl Tl O O O O", "tags": "01001111001000010100011011110001001000001110110010001011111100011010110121211222221112211222122211121112112111222212111121112122211212222221211111111111111111111111", "positions_angstrom": [[7.958, 3.794, 7.394], [6.159, 8.524, 9.771], [5.118, 6.359, 5.094], [9.864, 5.05, 5.843], [2.849, 9.814, 9.239], [0.726, 2.854, 9.495], [3.41, 4.306, 10.853], [6.269, 10.209, 11.74], [9.252, 0.925, 7.545], [0.346, 1.408, 5.412], [4.779, 3.539, 11.362], [6.62, 9.999, 7.408], [1.799, 3.466, 8.356], [5.679, 4.941, 7.182], [5.818, 0.955, 5.235], [1.229, 8.266, 11.254], [1.825, 1.175, 6.09], [6.007, 8.634, 11.389], [1.164, 7.209, 6.3], [4.845, 2.131, 5.785], [5.746, 4.946, 5.55], [6.467, 3.642, 9.44], [7.035, 2.292, 11.615], [1.703, 10.051, 6.095], [0.939, 1.354, 10.083], [4.55, 8.226, 11.949], [8.002, 6.361, 11.634], [7.082, 4.976, 11.625], [5.318, 7.782, 7.423], [0.31, 5.913, 6.874], [3.46, 8.271, 5.749], [2.265, 3.963, 11.889], [8.858, 8.914, 8.574], [5.643, 9.071, 8.357], [2.467, 9.096, 10.625], [2.117, 8.838, 8.174], [7.311, 4.863, 5.085], [4.976, 3.59, 5.033], [1.847, 2.175, 7.378], [2.095, 8.552, 6.575], [9.446, 7.485, 9.181], [0.315, 9.183, 12.227], [7.727, 0.599, 9.678], [9.296, 1.217, 5.916], [9.274, 6.238, 12.564], [3.085, 3.915, 9.263], [4.357, 10.012, 8.674], [9.771, 6.56, 7.9], [8.375, 6.676, 10.063], [6.4, 3.652, 7.866], [5.002, 7.804, 5.823], [8.697, 2.614, 5.339], [0.293, 7.669, 10.085], [8.28, 0.032, 5.366], [10.346, 0.232, 9.667], [8.757, 0.356, 12.032], [3.863, 5.89, 10.988], [8.978, 0.011, 8.827], [7.411, 0.762, 11.263], [2.01, 7.222, 12.225], [6.719, 10.214, 5.77], [3.318, 1.574, 5.512], [5.481, 2.404, 7.295], [0.802, 1.254, 11.709], [10.293, 0.188, 12.441], [8.514, 4.124, 5.897], [2.359, 0.83, 9.516], [6.064, 8.851, 5.146], [6.357, 3.66, 11.036], [7.067, 7.636, 12.072], [1.253, 4.799, 7.607], [3.628, 6.912, 12.229], [5.038, 3.089, 22.372], [7.661, 10.102, 20.041], [6.503, 3.087, 23.765], [8.911, 6.494, 18.545], [8.904, 4.901, 20.566], [-0.215, 6.59, 22.375], [-0.215, 10.094, 22.372], [-0.212, 3.093, 22.382], [7.761, 10.103, 22.174], [2.549, 8.343, 24.131], [6.459, 8.306, 20.396], [2.14, 0.661, 15.664], [0.912, 6.51, 18.479], [5.355, 4.835, 24.194], [2.512, 10.104, 22.176], [-0.451, 1.589, 18.77], [3.825, 6.62, 18.81], [2.547, 4.841, 24.142], [3.925, 8.338, 22.666], [6.508, 6.586, 23.764], [-0.609, 1.458, 16.753], [0.11, 8.342, 24.184], [7.763, 3.09, 22.183], [3.919, 1.34, 22.664], [4.838, 4.785, 18.674], [6.35, 10.03, 18.485], [4.022, 6.391, 13.728], [9.169, 1.342, 22.667], [3.67, 1.385, 20.46], [5.038, 8.331, 18.977], [2.272, 10.006, 20.085], [5.36, 8.337, 24.19], [2.277, 6.594, 20.073], [4.953, 1.372, 18.714], [6.508, 10.091, 23.761], [2.316, 3.064, 20.016], [8.85, 3.242, 18.644], [4.456, 0.686, 16.767], [1.257, 6.59, 23.761], [5.035, 10.089, 22.376], [1.256, 3.091, 23.769], [7.795, 4.841, 24.138], [1.144, 4.841, 20.416], [0.103, 1.34, 24.193], [1.156, 1.19, 19.966], [3.659, 4.74, 20.447], [9.242, 10.151, 18.69], [6.106, 3.086, 18.395], [7.794, 1.339, 24.139], [8.557, 5.402, 16.052], [3.629, 3.098, 18.478], [7.565, 6.588, 20.1], [5.352, 1.34, 24.19], [9.082, 8.201, 16.708], [2.545, 1.342, 24.138], [0.107, 4.844, 24.196], [9.172, 8.342, 22.662], [7.416, 3.122, 20.045], [-0.27, 8.29, 18.62], [9.171, 4.839, 22.67], [8.972, 8.279, 20.404], [7.762, 6.592, 22.178], [7.799, 8.344, 24.131], [2.515, 6.587, 22.178], [1.256, 10.094, 23.759], [2.512, 3.094, 22.184], [3.92, 4.836, 22.669], [1.102, 8.374, 20.216], [5.036, 6.585, 22.379], [-0.253, 4.852, 18.988], [3.65, 8.355, 20.583], [6.33, 4.918, 20.132], [3.009, 8.449, 15.342], [1.499, 9.484, 17.887], [3.123, 9.814, 16.716], [0.878, 3.216, 18.499], [4.514, 7.058, 15.538], [3.475, 3.433, 14.057], [6.412, 6.71, 18.252], [0.571, 1.577, 15.34], [-0.231, 0.512, 14.014], [4.402, 5.554, 16.544], [7.813, 6.819, 16.727], [7.367, 10.402, 16.116], [6.4, 7.275, 15.411], [8.891, 1.42, 20.506], [10.291, 3.898, 12.222], [0.185, 6.677, 14.5], [6.407, 1.33, 20.212], [4.677, 8.45, 16.968], [3.763, 10.013, 18.736], [0.912, 3.223, 14.739]]}, "run_times": ["melt and quench of 2 cells with the learned potential PET-MAD, 64 runs (164 atoms): 2,164 to 11,485 s each on 4 vCPUs (AMD EPYC, Intel Xeon).", "r²SCAN relaxation, 126 runs (164 atoms): 118 to 1,470 s each on 16 vCPUs (AMD EPYC, Intel Xeon).", "HSE06 single point, 4 runs (164 atoms): 446 to 1,003 s each on 16 vCPUs (AMD EPYC, Intel Xeon)."]}